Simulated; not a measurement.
{"formula": "Rb2Ag2ThSe4", "space_group": "C2/m", "property": "band gap", "method": {"name": "HSE06, without phonons or spin–orbit coupling, but for the values that name the coupling", "program": "dft", "known_error": "In our tests on 80 compounds of Cu or Ag, HSE06 missed the measured gap by 0.35 eV on average, and was usually too narrow."}, "notes": ["The change that spin–orbit coupling makes to the gap is from HSE06 made self-consistent with it."], "values": {"band_gap_eV": 1.91, "gap_type": "direct", "valence_top_at": "Γ", "conduction_bottom_at": "Γ", "least_direct_gap_eV": 1.91, "band_gap_with_spin_orbit_eV": 1.89, "least_direct_gap_with_spin_orbit_eV": 1.89}, "structure": {"cell": {"a": 15.589, "b": 4.306, "c": 8.142, "beta": 109.79}, "sites": [["Rb", "4i", 0.1356, 0, 0.5705], ["Ag", "4i", 0.3167, 0, 0.0127], ["Th", "2a", 0, 0, 0], ["Se", "4i", 0.1954, 0, 0.195], ["Se", "4i", 0.4869, 0, 0.238]], "relaxed_in": "r²SCAN+rVV10", "starting_structure": "a calculated one from the Alexandria database"}, "ground_state": {"method": "r²SCAN+rVV10", "program": "dft", "energy_above_hull_meV_per_atom": 0, "band_gap_eV": 1.53, "band_gap_with_spin_orbit_eV": 1.51, "magnetic_order": "none"}, "run_times": {"this_property": ["HSE06 single point with band energies (9 atoms, 36 k-points, bands at 2 k-points): 15 s on 16 vCPUs (AMD EPYC).", "HSE06 single point (9 atoms, 16 k-points): 13 s on 16 vCPUs (Intel Xeon).", "HSE06+SOC single point (9 atoms, 16 k-points): 59 s on 16 vCPUs (AMD EPYC).", "Together these used 23 vCPU-minutes."]}}